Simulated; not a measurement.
{"property": "XPS core-level shifts at a defect", "host": "diamond", "formula": "C", "space_group": "Fd-3m", "defect": "S on a site of C next to S on a site of C", "symbol": "S_C–S_C(+2)", "charge": 2, "series": ["Core-level shifts of S in diamond", "Core-level shifts of the host's atoms around a guest on a site of C next to S on a site of C in diamond"], "method": "Every value is calculated by DFT, and not measured, in the plane-wave PAW program VASP 6.6.1. The cell has 216 sites, on a lattice from r²SCAN in our DFT code, with one mean-value k-point, a cutoff of 410 eV and the PAW files C and S_GW. The start is the lowest state of this charge in an earlier search of many sites, shapes and spins, in r²SCAN and HSE06. Its relaxation is in the meta-GGA r²SCAN, as a closed shell. That state's bonds, charges and core levels are used to choose at most three atoms, within 5.5 Å of the defect. On that structure, r²SCAN, the screened hybrid HSE06 and the GGA PBEsol give each one's binding energy as the difference of two total energies (ΔSCF), without and with a whole core hole. Its electron leaves the cell, the valence electrons relax, and the atoms and the other core electrons are held. The hole has no spin, and there is no spin–orbit coupling. Such an energy holds a constant of the PAW file, so only its shift is given, from a reference in the same supercell. Our own code aligns each cell with the perfect one by its far atoms' core levels, and takes out the potential of a charged defect's images, as Kumagai and Oba's point charges (Phys. Rev. B 89, 195205) in the crystal's calculated static permittivity. The warm-ups start from neutral atoms' density, which in a charged cell draws a harmless warning from VASP's mixer (BRMIX).", "definitions": "A positive shift is to a higher binding energy. It's that between two peaks of one sample, with one Fermi level, in the limit of few defects. A defect that moves the Fermi level also moves all the peaks together, which isn't counted. A charged defect's own potential is counted, with no screening by free carriers or by a nearby defect of the other sign. The initial-state part is from the Kohn–Sham core level in the ground state, and the screening part is the rest, which is negative where the electrons screen the hole better than at the reference. The final state is the one that an SCF with a closed shell reached, and there are no satellites, widths or intensities. Few atoms lie beside a dilute defect, so a shift doesn't show that its peak could be seen. A small v is a vacancy.", "lab_check": "This method missed its lab check, whose mark was a mean miss of 25%. On 36 shifts of a host's atom with one or two known bonds changed, r²SCAN's mean miss was 0.63 eV, or 56% of the measured shifts' mean size (59% in HSE06 and 52% in PBEsol). Of the 34 that were measured at 0.3 eV or more, it gave 33 the right sign and 1 almost no shift, but it gave the smaller shift of Si–H in silicon the wrong sign. All are lines of O, C, Si, Ge or As, so no metal's line was checked, and none was measured at a lone defect in a bulk crystal. They are of the same bond at a surface, at an interface or in a film, where its strain, screening and charge differ. Our shift was too large in 13 of the 14 where our defect was charged (mostly O–H), and too small in 15 of the 22 where it was neutral. On 6 shifts between two forms of a guest, mostly in heavily doped or implanted samples, r²SCAN's mean miss was 2.55 eV (89%), with every sign right. Most of that miss is from two shifts in SiO₂ between forms of opposite charge, which it made about 2.5 times too large.", "known_error": "In our tests in r²SCAN, a cell about twice as large moved 35 shifts at 16 charged defects by a mean 0.02 eV (1.5% of their mean size) and at most 0.08, and 12 shifts at 6 neutral ones by a mean 0.04 eV (6%) and at most 0.15, at a deep defect in silicon. A cutoff of 600 eV with harder PAW files for the light elements moved 20 shifts by a mean 0.01 eV (0.7%). Like atoms' core levels in the perfect cells differ by up to 0.04 eV, and mostly by under 0.01, so a shift of under 0.1 eV means little. Searching 61 defects again, with three times the random moves, found a lower state at 7 of their 183 stable charges (4%).", "notes": ["With one k-point, atoms that should be alike beside a deep defect in silicon can differ in their places and shifts, and the most shifted of them is the one given. This host has shown the same error.", "In our tests on a few gas molecules, the frozen core of this PAW file for S made S 2p shifts about 6% larger than all-electron ΔSCF's in PySCF."], "lines": [{"line": "S 2p", "atom": "S1", "which": "the defect's own S", "neighbours_in_r²SCAN": "3 C at 1.66 Å and 1 S at 2.22 Å", "against": "the line of S_C(+2) in the same crystal", "shift_eV": {"r²SCAN": -3.35, "HSE06": -3.49, "PBEsol": -3.18}, "agreement_between_methods": "The three methods agree on the sign. They span 0.31 eV, or 9% of their mean size.", "parts_in_r²SCAN_eV": {"initial_state": -3.38, "screening": 0.03}, "alignment_and_images_included_in_r²SCAN_eV": 0.08, "reference_sites_in_r²SCAN": [{"neighbours": "4 C at 1.70 Å"}]}, {"line": "S 2p", "atom": "S2", "which": "the defect's own S", "neighbours_in_r²SCAN": "3 C at 1.67 to 1.68 Å and 1 S at 2.22 Å", "against": "the line of S_C(+2) in the same crystal", "shift_eV": {"r²SCAN": -2.44, "HSE06": -2.56, "PBEsol": -2.32}, "agreement_between_methods": "The three methods agree on the sign. They span 0.24 eV, or 10% of their mean size.", "parts_in_r²SCAN_eV": {"initial_state": -2.39, "screening": -0.05}, "alignment_and_images_included_in_r²SCAN_eV": 0.08, "reference_sites_in_r²SCAN": [{"neighbours": "4 C at 1.70 Å"}]}, {"line": "C 1s", "atom": "C8", "which": "the C whose bonds the defect changes most, or one of several such, which is on or near a site of its own, 1.7 Å from the nearest part of the defect", "neighbours_in_r²SCAN": "3 C at 1.52 to 1.54 Å and 1 S at 1.68 Å", "against": "the line of C in the perfect crystal", "shift_eV": {"r²SCAN": 2.47, "HSE06": 2.5, "PBEsol": 2.43}, "agreement_between_methods": "The three methods agree on the sign. They span 0.07 eV, or 3% of their mean size.", "parts_in_r²SCAN_eV": {"initial_state": 2.58, "screening": -0.11}, "alignment_and_images_included_in_r²SCAN_eV": 1.42, "reference_sites_in_r²SCAN": [{"neighbours": "4 C at 1.54 Å"}]}], "structure_in_r²SCAN": {"shape": "One S lies 0.52 Å from a 4-fold site of C, with 3 C at 1.66 Å and 1 S at 2.22 Å. One S lies on a 4-fold site of C, with 3 C at 1.67 to 1.68 Å and 1 S at 2.22 Å. Those two atoms are 2.22 Å apart.", "largest_force_eV_per_Å": 0.02, "triplet_above_the_closed_shell_at_this_structure_and_k_point_eV": 1.62, "nearest_and_most_shifted_atoms": {"columns": "atom, x, y and z (Å from the defect's middle), and initial-state shift (eV; C 1s and S 2p) from its own site in the perfect crystal, or for one of the defect's own atoms from its reference", "rows": ["S1 0.642 0.639 0.639 -3.38", "S2 -0.642 -0.639 -0.639 -2.39", "C3 1.351 1.350 -0.681 +2.26", "C4 1.351 -0.681 1.350 +2.26", "C5 -0.680 1.349 1.349 +2.27", "C6 -1.561 -1.561 0.413 +2.57", "C7 -1.561 0.413 -1.561 +2.57", "C8 0.415 -1.559 -1.559 +2.58", "C9 2.191 2.191 0.317 +1.67", "C10 2.191 0.317 2.191 +1.67", "C11 0.317 2.190 2.190 +1.68", "C12 -2.387 -0.553 -2.388 +1.64", "C13 -2.387 -2.388 -0.553 +1.64", "C14 -0.553 -2.387 -2.387 +1.65", "C15 3.043 1.234 1.234 +1.37", "C16 1.234 3.042 1.233 +1.38", "C17 1.253 -0.557 -2.373 +1.93", "C18 1.253 -2.373 -0.557 +1.93"]}, "references": {"S_C(+2)": "One S lies on a 4-fold site of C, with 4 C at 1.70 Å."}, "primitive_cell_Å": ["0.0000 1.7799 -1.7799", "-1.7799 -1.7799 0.0000", "0.0000 1.7799 1.7799"], "supercell_matrix": [[-3, 0, 3], [-3, 0, -3], [-3, -6, -3]], "nearest_image_Å": 10.7}, "run_times": ["r²SCAN relaxation in VASP, with core levels and a triplet's single point, 2 runs (216 atoms): 302 to 329 s each on 16 vCPUs (Intel Xeon).", "r²SCAN relaxation of the perfect cell in VASP, with core levels and Bader charges (216 atoms): 156 s on 16 vCPUs (AMD EPYC).", "r²SCAN single point in VASP, and its Bader charges in critic2 (216 atoms): 141 s on 16 vCPUs (AMD EPYC).", "r²SCAN single points without a core hole and with each, in VASP, from a semilocal warm-up, 3 runs (216 atoms): 184 to 403 s each on 16 vCPUs (AMD EPYC, Intel Xeon).", "HSE06 single point without a core hole, in VASP, from a semilocal warm-up, 3 runs (216 atoms): 330 to 385 s each on 16 vCPUs (AMD EPYC, Intel Xeon).", "HSE06 single point with a core hole, in VASP, from a semilocal warm-up, 5 runs (216 atoms): 237 to 527 s each on 16 vCPUs (AMD EPYC, Intel Xeon).", "PBEsol single points without a core hole and with each, in VASP, from a semilocal warm-up, 3 runs (216 atoms): 126 to 246 s each on 16 vCPUs (AMD EPYC).", "PBEsol single point without a core hole, in VASP, from a semilocal warm-up (216 atoms): 80 s on 16 vCPUs (AMD EPYC)."]}